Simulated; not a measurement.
{"formula": "LaAg2InF8", "space_group": "P2/m", "property": "effective masses", "method": {"name": "r²SCAN without spin–orbit coupling or phonons, as the bare bands' conductivity masses, averaged over each edge's carriers at 300 K", "program": "The DFT code and BoltzTraP2 26.3.1", "known_error": "We have no test on bands as narrow as its holes', whose masses depend strongly on the functional, and whose real carriers often hop as small polarons, while in our tests the electrons' masses of 12 semiconductors were 8% off HSE06's."}, "notes": ["A carrier's mass is the harmonic mean over directions.", "The distance to the next band is the least at one k-point, among the states within 0.1 eV of the edge.", "Spin–orbit coupling on its heavy atoms can change the masses markedly.", "Values are capped at 50 mₑ. A heavier mass is only rough, and the interpolation's noise can make it far too light.", "Coordinates of k are in the reciprocal axes of the conventional cell.", "The remaining notes are on the crystal's structure and ground state.", "r²SCAN puts Cu's and Ag's filled d levels too high, so such a compound's gap is typically 1 to 2 eV too narrow, and can close."], "structure": {"cell": {"a": 3.922, "b": 7.697, "c": 5.825, "beta": 91.8}, "sites": [["Ag", "2i", 0, 0.2724, 0], ["La", "1g", 0.5, 0, 0.5], ["In", "1h", 0.5, 0.5, 0.5], ["F", "2m", 0.0046, 0, 0.7367], ["F", "2n", 0.0265, 0.5, 0.2951], ["F", "4o", 0.4772, 0.2721, 0.7172]], "relaxed_in": "r²SCAN", "starting_structure": "a calculated one from the Alexandria database"}, "values": {"electron_mass_mₑ": 0.55, "electron_masses_by_direction_mₑ": {"at 9° from the normal to the ab plane": 0.5, "at 9° from a": 0.54, "along b": 0.62}, "electron_density_of_states_mass_mₑ": 0.54, "effective_density_of_conduction_states_at_300_K_per_cm3": 1e+19, "conduction_bottom_at": "Γ", "distance_to_the_next_conduction_band_eV": 2.33, "hole_mass_mₑ": 12, "hole_masses_by_direction_mₑ": {"along c": 4.7, "along b": 23, "normal to the bc plane": "over 50"}, "hole_density_of_states_mass_mₑ": 16, "effective_density_of_valence_states_at_300_K_per_cm3": 1.6e+21, "valence_top_at": "zone-boundary point k = (0.5, 0.5, 0)", "distance_to_the_next_valence_band_eV": 0.06}, "ground_state": {"method": "r²SCAN", "program": "dft", "energy_above_hull_meV_per_atom": 71, "magnetic_order": "none"}, "notes_on_the_results": {"notes": ["Holes, whose edge lies at the zone-boundary point k = (0.5, 0.5, 0): 4.74 mₑ along c, 22.6 along b and 340 normal to the bc plane, with a harmonic mean of 11.6. Their density-of-states mass, with all bands and valleys, is 15.9 mₑ. At the edge's own wavevector, the next band lies 0.18 eV lower. Among the states within 0.1 eV of the edge, that vertical distance falls to about 0.06 eV."]}, "run_times": {"this_property": ["r²SCAN single point with band energies, 5 runs (12 atoms, 48 k-points): from 6 s (bands at 103 k-points) to 16 s (bands at 296 k-points) on 16 vCPUs (AMD EPYC), summing to 52 s.", "r²SCAN single point with band energies (12 atoms, 48 k-points, bands at 1 k-point): 8 s on 4 vCPUs (AMD EPYC).", "BoltzTraP2, band interpolation and Boltzmann transport (12 atoms, 7 bands, 512 irreducible k-points): 8 s on 4 vCPUs (Intel Xeon).", "Together these used 15 vCPU-minutes."]}}